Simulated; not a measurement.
{"formula": "Sr3Sc2Ge3O12", "space_group": "Ia-3d", "property": "band gap", "method": {"name": "HSE06, without phonons or spin–orbit coupling, but for the values that name the coupling", "program": "dft", "known_error": "In our tests on crystals other than halides to which it gave 4 to 6 eV, HSE06 missed 14 measured band gaps by 0.4 eV on average, nearly always too narrow, and 28 edges of absorption by as much, either way."}, "structure": {"cell": {"a": 12.809}, "sites": [["Sr", "24c", 0.125, 0, 0.25], ["Sc", "16a", 0, 0, 0], ["Ge", "24d", 0.375, 0, 0.25], ["O", "96h", 0.0385, 0.0483, 0.6534]], "relaxed_in": "r²SCAN", "starting_structure": "a calculated one from the Materials Project"}, "values": {"band_gap_eV": 5.24, "gap_type": "direct", "valence_top_at": "Γ", "conduction_bottom_at": "Γ", "least_direct_gap_eV": 5.24, "band_gap_with_spin_orbit_eV": 5.24}, "ground_state": {"method": "r²SCAN", "program": "dft", "energy_above_hull_meV_per_atom": 0, "band_gap_eV": 4.04, "magnetic_order": "none"}, "notes_on_the_results": {"notes": ["Spin–orbit coupling doesn't change the gap in r²SCAN on this structure, and so is taken not to change HSE06's."]}, "run_times": {"this_property": ["HSE06 single point (80 atoms, 2×2×2 k-mesh): 25 s on 32 vCPUs (AMD EPYC).", "r²SCAN+SOC single point with band energies (80 atoms, 2×2×2 k-mesh, with a search for the band edges over many further k-points): 43 s on 16 vCPUs (AMD EPYC).", "Together these used 25 vCPU-minutes.", "Of these, the runs added for a study of the band edges with spin–orbit coupling (methods run: r²SCAN+SOC) used 11 vCPU-minutes.", "A calculation may also rest on runs that weren't added for it."]}}